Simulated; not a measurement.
{"material": "amorphous As₃₀Ge₁₁Te₅₉", "nominal_atomic_percent": {"As": 30.0, "Ge": 11.0, "Te": 59.0}, "how_its_cells_were_made": "A learned potential (a NEP) cooled 6 melts of about 100 atoms (starting temperature 1200 K) at 0.7 K/ps, under 0.3 GPa, and another, PET-MAD, annealed them. VASP, in r²SCAN+rVV10 without spin, then relaxed each glass's atoms and volume at 0 K. The melts were cooled under a load, which was chosen to bring six trial glasses near their measured densities. So fast a quench leaves more disorder than a real glass has, and the composition may really crystallise or unmix.", "cell": "Number 5 of 6. One cell's values scatter about the glass's.", "atoms_in_the_cell": {"As": 30, "Ge": 11, "Te": 59}, "structure": {"method": "A learned potential's quench, last relaxed in r²SCAN+rVV10 by our DFT code.", "cubic_cell_side_angstrom": 14.907, "positions_angstrom": {"As": [[10.64, 14.28, 9.44], [6.27, 9.75, 13.3], [5.84, 11.74, 8.43], [1.54, 9.06, 5.4], [12.91, 0.52, 14.35], [3.25, 7.85, 11.43], [5.28, 10.3, 6.49], [4.35, 10.42, 9.98], [13.43, 2.7, 0.45], [11.54, 6.2, 6.12], [11.26, 10.74, 10.91], [8.4, 13.3, 9.26], [9.24, 5.59, 6.87], [14.4, 7.62, 5.3], [11.64, 7.17, 13.88], [9.51, 6.58, 12.7], [0.5, 10.85, 6.8], [10.5, 14.32, 11.91], [2.38, 11.86, 9.62], [3.62, 9.17, 7.96], [0.45, 12.82, 12.38], [1.1, 8.57, 1.58], [4.13, 13.48, 7.89], [4.93, 7.08, 0.7], [2.76, 6.04, 9.81], [14.64, 12.25, 4.85], [12.03, 12.41, 12.52], [11.01, 7.04, 3.83], [13.11, 8.18, 3.22], [14.02, 5.38, 8.9]], "Ge": [[11.34, 0.6, 3.02], [8.81, 11.3, 10.73], [10.84, 6.49, 10.61], [7.79, 5.01, 1.76], [8.67, 3.68, 5.4], [5.73, 4.91, 3.15], [3.01, 8.47, 0.06], [1.15, 2.17, 10.59], [5.09, 2.83, 10.8], [7.77, 14.63, 5.81], [6.64, 8.86, 0.67]], "Te": [[9.07, 2.75, 10.82], [12.33, 1.33, 11.92], [7.52, 12.04, 12.92], [4.57, 7.25, 3.41], [12.22, 11.18, 4.74], [3.49, 12.14, 5.72], [6.01, 1.45, 14.47], [11.07, 10.61, 14.25], [1.88, 10.46, 3.17], [0.65, 11.51, 14.66], [13.92, 1.55, 2.78], [0.93, 3.4, 14.52], [0.78, 7.43, 8.75], [1.93, 1.29, 12.97], [1.48, 6.29, 2.88], [9.56, 3.52, 2.95], [7.72, 7.15, 5.35], [14.88, 4.01, 6.86], [0.3, 13.86, 1.36], [13.69, 5.87, 2.06], [6.96, 4.04, 9.46], [5.88, 12.92, 2.34], [7.69, 9.05, 9.92], [1.53, 7.16, 13.27], [3.88, 10.75, 14.0], [14.81, 4.39, 11.25], [12.07, 12.9, 2.34], [13.07, 7.41, 11.63], [2.55, 3.08, 3.89], [2.9, 14.78, 1.41], [8.77, 7.38, 1.14], [13.63, 14.34, 6.08], [12.18, 12.22, 8.97], [10.07, 8.25, 8.8], [6.38, 0.75, 11.85], [9.55, 1.49, 6.54], [0.48, 10.59, 10.97], [3.9, 4.26, 12.63], [3.23, 2.39, 8.97], [6.27, 10.27, 2.88], [12.42, 3.78, 5.61], [9.7, 11.95, 1.28], [13.14, 9.34, 6.94], [5.59, 0.57, 7.02], [4.71, 6.82, 8.18], [1.18, 0.12, 7.15], [8.0, 14.49, 3.2], [14.55, 0.31, 9.54], [6.06, 3.83, 5.48], [4.11, 3.51, 1.68], [7.49, 3.85, 14.31], [10.91, 4.69, 13.83], [11.03, 4.13, 9.43], [8.76, 12.43, 6.81], [2.95, 13.47, 11.65], [3.41, 0.41, 4.06], [9.64, 9.07, 4.73], [10.53, 1.02, 0.44], [5.38, 6.6, 12.4]]}}, "density": {"method": "The volume that VASP's r²SCAN+rVV10 gave after the learned potential's quench.", "known_error": "It was about 4% under the measured density in 32 chalcogenide glasses and films.", "g_per_cm3": 5.3}, "thermal_conductivity": {"method": "Calculated by the harmonic theory of Allen and Feldman, in r²SCAN+rVV10 without spin, by our plane-wave PAW DFT code. That relaxed the cell's atoms again at its volume, to 0.003 eV/Å, and found its force constants by perturbation theory, at 300 eV and Γ. They were interpolated to 4×4×4 wavevectors, with the long-ranged forces of the Born charges. A mode's diffusivity sums its couplings to the others by the heat flux, and we gave that sum's delta function a Gaussian's standard deviation of 0.3 meV, which is four spacings of the lower half of the modes. The modes have Bose–Einstein statistics, and the structure is frozen at every temperature. Anharmonicity, the long free paths of sound waves, any electrons' heat and a film's interfaces are left out.", "known_error": "It usually reads low, and it failed its check on changes. For about 35 chalcogenide glasses and films at room temperature, it gave a median of about 0.75 of the measured value, and 0.6 to 1.15 for eight in ten. Most bulk selenides read about 0.7, as did Ge₂Sb₂Te₅, the best-measured film, while one laboratory's films and two Te-rich glasses mostly read high. It followed the changes among bulk Ge–Ga–Se glasses, but among like tellurides it did worse than assuming none. Other temperatures are unchecked, and many such glasses soften or crystallise below 600 K.", "at_300_k_w_per_m_k": 0.115, "along_x_y_and_z_at_300_k_w_per_m_k": [0.11, 0.12, 0.115], "by_temperature_w_per_m_k": {"100 K": 0.109, "150 K": 0.112, "200 K": 0.114, "250 K": 0.115, "300 K": 0.115, "400 K": 0.115, "500 K": 0.116, "600 K": 0.116}}, "dielectric_response": {"method": "Perturbation theory in r²SCAN+rVV10 by our DFT code, on one shifted k-point, with the ions' part from the harmonic modes at Γ. One soft mode can dominate that part in a cell.", "known_error": "These weren't checked against measurements, and defect levels in a quenched cell's gap can inflate them. In 99 chalcogenide cells the electronic constant was a median 6% above that of a method in VASP, and the static one 9%. In this cell, the program warned that the k-points may be too few for this response.", "electronic_dielectric_constant": 14.4, "static_dielectric_constant": 19.6, "mean_born_charges_e": {"As": 0.67, "Ge": 1.92, "Te": -0.7}}, "run_times": ["r²SCAN+rVV10 relaxation, perturbation theory with a field and Allen–Feldman sums in our DFT code (100 atoms): 2,955 s on 16 vCPUs (AMD EPYC)."]}